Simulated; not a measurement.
{"formula": "PdZn15", "space_group": "P-6m2", "property": "electric field gradients and quadrupole couplings", "method": {"name": "r²SCAN", "program": "dft", "known_error": "In our tests on 74 crystals, 83 quadrupole couplings of various elements lay typically 10% from the measured ones, and within 25% four times in five, though small ones can be far off."}, "notes": ["The gradients are for atoms at rest. Vzz is the tensor's principal value of largest size. A coupling is the size of eQVzz/h, for the isotope's tabulated quadrupole moment Q (Stone, IAEA, INDC(NDS)-0833, 2021). A site's number counts its element's sites in the structure's order."], "caution": "Some of these results are doubtful; see the notes after them.", "values": {"sites": {"Pd": {"Vzz_1e21_V_per_m2": null}, "Zn1": {"Vzz_1e21_V_per_m2": -1.53, "asymmetry": 0.0, "Vzz_axis": "along c", "isotope": "67Zn", "quadrupole_coupling_size_MHz": 4.52, "highest_NQR_line_MHz": 1.36}, "Zn2": {"Vzz_1e21_V_per_m2": -0.89, "asymmetry": 0.0, "Vzz_axis": "along c", "isotope": "67Zn", "quadrupole_coupling_size_MHz": 2.63, "highest_NQR_line_MHz": 0.79}, "Zn3": {"Vzz_1e21_V_per_m2": -2.38, "asymmetry": 0.11, "Vzz_axis": "at right angles to c (towards a neighbouring Pd)", "isotope": "67Zn", "quadrupole_coupling_size_MHz": 7.01, "highest_NQR_line_MHz": 2.1}, "Zn4": {"Vzz_1e21_V_per_m2": -1.3, "asymmetry": 0.05, "Vzz_axis": "along c", "isotope": "67Zn", "quadrupole_coupling_size_MHz": 3.83, "highest_NQR_line_MHz": 1.15}, "Zn5": {"Vzz_1e21_V_per_m2": -1.92, "asymmetry": 0.31, "Vzz_axis": "towards a neighbouring Pd", "isotope": "67Zn", "quadrupole_coupling_size_MHz": 5.65, "highest_NQR_line_MHz": 1.66}}}, "structure": {"cell": {"a": 5.489, "c": 8.563}, "sites": [["Pd", "1a", 0, 0, 0], ["Zn", "1b", 0, 0, 0.5], ["Zn", "2h", "1/3", "2/3", 0.2538], ["Zn", "3j", 0.4984, 0.5016, 0], ["Zn", "3k", 0.5007, 0.4993, 0.5], ["Zn", "6n", 0.8334, 0.1666, 0.25]], "relaxed_in": "r²SCAN", "starting_structure": "a calculated one from the Alexandria database"}, "ground_state": {"method": "r²SCAN", "program": "dft", "energy_above_hull_meV_per_atom": 1, "magnetic_order": "none"}, "notes_on_the_results": {"notes": ["In 10²¹ V/m², Vzz comes out as −0.05 (asymmetry 0.00) at Pd. That isn't given as a value, since it changes much with the k-points.", "At Zn1, a coarser mesh of k-points changes the gradient by 10%.", "At Zn2, a coarser mesh of k-points changes the gradient by 14%.", "At Zn4, a coarser mesh of k-points changes the gradient by 15%."]}, "run_times": {"this_property": ["r²SCAN single point with electric field gradients (16 atoms, 1,152 k-points): 20 s on 16 vCPUs (AMD EPYC).", "r²SCAN single point with electric field gradients (16 atoms, 486 k-points): 40 s on 4 vCPUs (AMD EPYC).", "Together these used 8.0 vCPU-minutes."]}}